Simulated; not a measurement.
{"formula": "PtHg2", "space_group": "P4/mmm", "property": "sound speeds, the Debye temperature, and rough estimates of the thermal conductivity", "method": {"name": "Christoffel's equation for sound, starting from the crystal as relaxed in vdW-DF3-opt2", "program": "VASP 6.6.1", "run_in": "vdW-DF3-opt2", "by_quantity": ["Debye temperature, longitudinal speed of sound, transverse speed of sound: vdW-DF3-opt2, from the elastic constants"], "in_general": "The elastic constants, from strained cells in the ground state's own method, give the speeds and the Debye temperature. Cahill's model gives the conductivity of a glass, and Slack's formula a rough one for the crystal, with no scattering calculated and the anharmonicity guessed from Poisson's ratio. In our test on 51 measured crystals, with r²SCAN's elastic constants, Slack's was typically off by a factor of 2.6, either way. The ground state's own program gives the stresses. Our own scripts fit the elastic constants to them, and apply the published formulas."}, "values": {"longitudinal_sound_speed_of_a_polycrystal_in_km/s": 3.01, "shear_sound_speed_of_a_polycrystal_in_km/s": 1.37, "Debye_mean_of_the_sound_speeds_in_km/s": 1.5, "highest_sound_speed_in_any_direction_in_km/s": 3.66, "lowest_sound_speed_in_any_direction_in_km/s": 0.76, "acoustic_impedance_of_a_polycrystal_in_MRayl": 44.3, "Debye_temperature_from_the_elastic_constants_in_K": 159, "least_lattice_thermal_conductivity_at_300_K_by_Cahill's_model_in_W/(m_K)": 0.39, "lattice_thermal_conductivity_at_300_K_by_Slack's_formula_in_W/(m_K)": null}, "structure": {"cell": {"a": 4.765, "c": 2.963}, "sites": [["Pt", "1a", 0, 0, 0], ["Hg", "2e", 0, 0.5, 0.5]], "relaxed_in": "vdW-DF3-opt2", "starting_structure": "a measured one from the Crystallography Open Database"}, "notes_on_the_results": {"notes": ["Sound, from the elastic constants by VASP's vdW-DF3-opt2: in a polycrystal 3.01 km/s lengthwise and 1.37 in shear, from a bulk modulus of 96.5 GPa, a shear modulus of 27.5 GPa and a density of 14.72 g/cm³. Its acoustic impedance is 44.3 MRayl.", "The three waves' speeds in km/s are 3.19, 1.41 and 0.76 along a; 3.66, 1.41 and 1.41 along c. Over all directions they range from 0.76 to 3.66.", "Debye temperature: 159 K, from a mean speed of 1.50 km/s, which is over the single crystal's directions and weights the slowest waves most.", "Cahill's model gives 0.39 W/(m K) at 300 K for the conductivity that its lattice would have as a glass, which is roughly the least that it could have.", "In vdW-DF3-opt2 it is a metal, whose electrons carry and scatter heat, so Slack's estimate is left out."]}, "run_times": {"this_calculation": ["The learned potential PET-OMat, finite-difference Hessian to precondition DFT's relaxation, 4 runs (3 atoms): 1 s each on 4 vCPUs (Intel Xeon), summing to 4 s.", "VASP, vdW-DF3-opt2 relaxation in a fixed cell for the elastic constants, 4 runs (3 atoms, 6,400 k-points, 1 step): 4.0 to 18 min each on 16 vCPUs, summing to 38 min.", "Together these used 10 vCPU-hours."]}}